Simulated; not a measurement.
{"formula": "Na2CuH3", "space_group": "Cmce", "property": "point defect", "of": {"defect": "Co on Cu's site"}, "method": {"name": "HSE06 supercell at one k-point, with the atoms held where r²SCAN left them after a search in PBEsol, and corrected for its size", "program": "VASP 6.6.1, with our DFT code for the band gap and the permittivities, and pydefect 0.10.1 for the correction", "known_error": "Twelve levels of V to Ni in five semiconductors, none an oxide or halide, lay 0.2 eV too near the valence band on average and up to 0.75."}, "notes": ["Charges from +4 to −2 were calculated, in a supercell of 96 atoms whose images lie 10.1 Å apart. There, at one mean-value k-point, away from Γ, VASP relaxed 36 defect structures with PBEsol, and then, with r²SCAN, the best at each charge that the defect held. A relaxation stops, often at its first step in the second functional, once it is predicted to gain under 4 meV more in the first or 8 meV in the second, and that gain is counted. One that runs out of steps may have up to 50 meV left. The size correction (after Kumagai and Oba) uses a static permittivity of 9.9 to 12.4 by axis.", "VASP then ran HSE06 on five of the defect's structures and on the perfect cell, with the atoms held. Those are the states that were stable in r²SCAN or might become so, with any other spin that lay lowest in PBEsol but that neither of the two could hold, and the hybrid hasn't tested any other charge. The valence-band top is the perfect cell's highest level, moved by r²SCAN's step from its k-point to the true top, and the gap of 3.6 eV is HSE06's by our DFT code.", "Where Co has a partly filled d or f shell, its levels are less sure, since its structures and spins come from semilocal functionals, and a hybrid too can misplace such a shell.", "Only the nearest neighbours are listed, so longer bonds may be left out.", "The remaining notes are on the crystal's structure and ground state.", "The gap in r²SCAN is typically 20 to 30% too narrow, by our tests."], "caution": "Some of these results are doubtful; see the notes after them.", "values": {"host_band_gap_eV": 3.65, "stable_charges": [1, 0, -1], "transition_levels": [{"charges": "+1/0", "above_valence_band_eV": 1.17, "below_conduction_band_eV": 2.48}, {"charges": "0/-1", "above_valence_band_eV": 3.01, "below_conduction_band_eV": 0.64}]}, "structure": {"cell": {"a": 5.058, "b": 9.865, "c": 11.423}, "sites": [["Na", "8f", 0, 0.0472, 0.1527], ["Na", "8f", 0, 0.1508, 0.5708], ["Cu", "8f", 0, 0.2462, 0.3298], ["H", "8e", 0.25, 0.303, 0.25], ["H", "8f", 0, 0.0868, 0.366], ["H", "8f", 0, 0.1553, 0.9456]], "relaxed_in": "r²SCAN", "starting_structure": "a guess, made by putting other elements into another crystal's structure, and relaxing or resizing it with learned potentials"}, "ground_state": {"method": "r²SCAN", "program": "our DFT code", "energy_above_hull_meV_per_atom": 0, "magnetic_order": "none"}, "notes_on_the_results": {"notes": ["As the Fermi level rises through the gap, the defect's charge goes from +1 to 0, then −1. (+1/0) lies 1.17 eV above the valence-band top and 2.48 eV below the conduction-band bottom. (0/−1) lies 3.01 eV above the valence-band top and 0.64 eV below the conduction-band bottom.", "Counting from the valence-band top, the study from r²SCAN's energies, in the same gap, has (+2/+1) at 0.18 eV; (+1/0) at 1.34 eV; (0/−1) at 2.71 eV.", "At a charge of +1, with one unpaired electron and 90% of the atoms' spin on one Co, it has 5 H at 1.58 to 1.72 Å, where Cu had 4 H at 1.63 to 1.66 Å, and lies 0.4 Å off the site, and one H atom has moved 1.7 Å towards the defect's site. At a charge of 0, with two unpaired electrons and 94% of the atoms' spin on one Co, it has 4 H at 1.66 to 1.70 Å, where Cu had 4 H at 1.63 to 1.66 Å. At a charge of −1, with one unpaired electron and 91% of the atoms' spin on one Co, it has 4 H at 1.62 to 1.70 Å, where Cu had 4 H at 1.63 to 1.66 Å.", "HSE06 often makes so wide a gap too narrow, by a few tenths of an eV or, in the widest, by over 2 eV, so levels may lie further from one edge or both than is given, and one just inside the true gap may be missed.", "The remaining notes are on the crystal's structure and ground state.", "Learned potentials relaxed some other structures of this formula and put them higher, and DFT didn't calculate them, so one may still be lower."]}, "run_times": {"this_property": ["Our DFT code, r²SCAN single point (24 atoms, 30 k-points): 9 s on 4 vCPUs (Intel Xeon).", "Our DFT code, HSE06 single point with band energies (24 atoms, 30 k-points, bands at 2 k-points): 54 s on 16 vCPUs (AMD EPYC).", "Our DFT code, r²SCAN single point with band energies (24 atoms, 108 k-points, bands at 4 k-points): 18 s on 4 vCPUs (Intel Xeon).", "Our DFT code, r²SCAN DFPT Γ-point phonons, permittivity and Born charges with their ground state (24 atoms, 81 k-points, further k-points of its own for the field's response): 84 s on 16 vCPUs (Intel Xeon).", "pydefect, finite-size charge corrections, 36 runs: 2 to 3 s each on 4 vCPUs, summing to 79 s.", "Its runs, timed or not, include those on the perfect crystal, and the semilocal search for the defect's structures."]}}